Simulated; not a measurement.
{"formula": "CsEuI2Cl", "space_group": "P4/mbm", "property": "a calculation that gave no result", "of": {"calculation": "magnetocrystalline anisotropy", "settings": {"functional": "r2SCAN", "self-consistent": true}}, "method": {"name": "magnetocrystalline anisotropy, for the crystal as relaxed in r²SCAN+rVV10", "program": "dft"}, "notes": ["The remaining notes are on the crystal's structure and ground state.", "r²SCAN can make the volume of a compound of divalent Eu 5% too small.", "r²SCAN puts europium's filled 4f states too high, so the real gap may be much wider than r²SCAN's.", "With spin–orbit coupling a gap in r²SCAN+rVV10 is usually too narrow, so it needn't be nearer the real one than the gap without.", "r²SCAN+rVV10 can choose the wrong magnetic order, or give one to a crystal that really has none."], "caution": "The crystal's structure or ground state is in some doubt; see the notes after the results.", "structure": {"cell": {"a": 8.977, "c": 5.534}, "sites": [["Cs", "2c", 0, 0.5, 0.5], ["Eu", "2a", 0, 0, 0], ["I", "4g", 0.235, 0.735, 0], ["Cl", "2b", 0, 0, 0.5]], "relaxed_in": "r²SCAN+rVV10", "starting_structure": "a calculated one, made by putting other elements into a structure from the Materials Project or the Crystallography Open Database and relaxing it with the learned potential PET-OMat"}, "ground_state": {"method": "r²SCAN+rVV10", "program": "dft", "energy_above_hull_meV_per_atom": 71, "magnetic_order": "antiferromagnetic", "kind_of_order_is_decided_in_this_method": false}, "notes_on_the_results": {"notes": ["The anisotropy is not settled, since the spins' response to spin–orbit coupling comes out unstable. An unstable response may be the method's fault, or the calculated collinear order may be no minimum.", "The remaining notes are on the crystal's structure and ground state.", "The magnetic order is undecided, since the lowest states are too close to rank with confidence.", "The gap depends on the order: in r²SCAN+rVV10 and on the same k-points, another state, with a net moment of 7.0 μB per formula unit, has a gap that is 0.24 eV narrower."]}, "run_times": {"this_calculation": ["r²SCAN single point with force-theorem magnetic anisotropy, stopped by an error, 3 runs (10 atoms, 36 k-points, spin-polarised): 40 to 64 s each on 16 vCPUs (Intel Xeon), summing to 2.7 min."]}}